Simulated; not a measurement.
{"formula": "CaCoTa2N4", "space_group": "Cmcm", "property": "Bader charges", "method": {"name": "r²SCAN, with Bader's analysis of the density", "program": "our DFT code", "known_error": "In our tests on over 100 crystals, our DFT code's and VASP's mean charges of an element differed by 0.01 e in the median, and by about 0.3 e at most, in perchlorates, where our DFT code's match a calculation with all the electrons."}, "notes": ["Sites are numbered by element in the order of the structure's list, and are given only where an element's atoms differ by 0.05 e or more.", "A Bader charge is not an oxidation state: in a salt it's usually smaller, and in an alloy it also counts how the atoms share the space.", "Our own script averages the atoms' charges, and gives any maximum of the density on a bond between two like atoms of a non-metal or metalloid to those atoms.", "Electrons between the atoms, as in an electride, count as an atom's unless the density has a maximum there.", "The values leave out spin–orbit coupling.", "The remaining notes are on the crystal's structure and ground state.", "r²SCAN can give a metal moments that are too large, or that the real one lacks, and can choose the wrong order.", "r²SCAN puts the magnetic metals Cr, Fe and Co too low in energy beside many of their compounds, so this crystal's energy above the hull may be too high."], "caution": "The crystal's structure or ground state is in some doubt; see the notes after the results.", "values": {"mean_charges_e": {"Ca": 1.48, "Co": 0.64, "Ta": 2.33, "N": -1.7}, "charges_of_unlike_sites_e": {"N1": -1.77, "N2": -1.61, "N3": -1.7}, "mean_basin_volumes_Å3": {"Ca": 11.0, "Co": 9.1, "Ta": 10.4, "N": 12.0}}, "structure": {"cell": {"a": 3.11, "b": 10.601, "c": 10.805}, "sites": [["Ca", "4c", 0, 0.1085, 0.25], ["Co", "4c", 0, 0.8392, 0.25], ["Ta", "8f", 0, 0.3693, 0.0556], ["N", "4a", 0, 0, 0], ["N", "4c", 0, 0.443, 0.25], ["N", "8f", 0, 0.2705, 0.6071]], "relaxed_in": "r²SCAN", "starting_structure": "a calculated one from the Alexandria database"}, "ground_state": {"method": "r²SCAN", "program": "our DFT code", "energy_above_hull_meV_per_atom": 126, "magnetic_order": "antiferromagnetic"}, "notes_on_the_results": {"notes": ["The remaining notes are on the crystal's structure and ground state.", "The ground state's bands, in r²SCAN, touch or overlap only slightly, and that functional can close a real gap."]}, "run_times": {"this_property": ["Our DFT code, r²SCAN single point with Bader charges (16 atoms, 576 k-points, spin-polarised): 75 s on 16 vCPUs (AMD EPYC)."]}}